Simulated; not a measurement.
{"formula": "Sc8CoPd2", "space_group": "C2/m", "property": "electric field gradients and quadrupole couplings", "method": {"name": "r²SCAN", "program": "our DFT code", "known_error": "In our tests on 74 crystals, none a known magnet or with a U, 83 quadrupole couplings lay typically 10% from the measured ones, but small ones can be far off, and in four salts with nearly degenerate d orbitals Fe's Mössbauer splittings were mostly 1.6 to 3 times too large."}, "notes": ["The gradients are for atoms at rest. Vzz is the tensor's principal value of largest size. A coupling is the size of eQVzz/h, for the isotope's tabulated quadrupole moment Q (Stone, IAEA, INDC(NDS)-0833, 2021). A site's number counts its element's sites in the structure's order.", "The gradient at Pd is what is left of large parts that cancel. In our repeats of gradients over 0.3 × 10²¹ V/m² that passed our other checks, our DFT code's and VASP's sizes differed by over a quarter at 3 of 36 sites of Pd and 12 of 55 of Pt.", "The gradients are those of the magnetic state, whose order, uneven filling of the orbitals or slight distortion can give a site a gradient or an asymmetry that the structure's symmetry forbids. Where it makes a site's atoms differ, the largest is given. An NQR line leaves out the hyperfine field of that order, which would split it.", "The remaining notes are on the crystal's structure and ground state.", "r²SCAN puts the magnetic metals Cr, Fe and Co too low in energy beside many of their compounds, so one that has been made can seem unstable, most of all where that element is among its competing phases.", "r²SCAN can give a metal moments that are too large, or that the real one lacks, and can choose the wrong order."], "caution": "Some of these results are doubtful; see the notes after them.", "values": {"sites": {"Sc1": {"Vzz_1e21_V_per_m2": 2.58, "asymmetry": 0.92, "Vzz_axis": "at 84° to its shortest bond (to Co)", "isotope": "45Sc", "quadrupole_coupling_size_MHz": 13.7, "highest_NQR_line_MHz": 2.67}, "Sc2": {"Vzz_1e21_V_per_m2": -1.89, "asymmetry": 0.39, "Vzz_axis": "at 24° to its shortest bond (to Co)", "isotope": "45Sc", "quadrupole_coupling_size_MHz": 10.0, "highest_NQR_line_MHz": 2.12}, "Sc3": {"Vzz_1e21_V_per_m2": -0.96, "asymmetry": 0.23, "Vzz_axis": "at 21° to its shortest bond (to Pd)", "isotope": "45Sc", "quadrupole_coupling_size_MHz": 5.13, "highest_NQR_line_MHz": 1.09}, "Sc4": {"Vzz_1e21_V_per_m2": 2.03, "asymmetry": 0.74, "Vzz_axis": "at 76° to its shortest bond (to Pd)", "isotope": "45Sc", "quadrupole_coupling_size_MHz": 10.8, "highest_NQR_line_MHz": 2.18}, "Co": {"Vzz_1e21_V_per_m2": -3.21, "asymmetry": 0.29, "isotope": "59Co", "quadrupole_coupling_size_MHz": 32.6, "highest_NQR_line_MHz": 6.93}, "Pd": {"Vzz_1e21_V_per_m2": -7.75, "asymmetry": 0.47, "isotope": "105Pd", "quadrupole_coupling_size_MHz": 124, "highest_NQR_line_MHz": 35.7}}}, "structure": {"cell": {"a": 15.828, "b": 4.762, "c": 6.327, "beta": 109.19}, "sites": [["Sc", "4i", 0.0951, 0, 0.4368], ["Sc", "4i", 0.1632, 0, 0.9616], ["Sc", "4i", 0.3031, 0, 0.7045], ["Sc", "4i", 0.4717, 0, 0.2071], ["Co", "2a", 0, 0, 0], ["Pd", "4i", 0.3181, 0, 0.3042]], "relaxed_in": "r²SCAN", "starting_structure": "a calculated one from the Alexandria database"}, "ground_state": {"method": "r²SCAN", "program": "our DFT code", "energy_above_hull_meV_per_atom": 20, "magnetic_order": "ferrimagnetic"}, "notes_on_the_results": {"notes": ["At Co and Pd, a coarser mesh of k-points may change the gradient by up to a quarter, or by 0.04 × 10²¹ V/m² where it is small.", "Where the asymmetry is near 1, Vzz's sign and axis say little."]}, "run_times": {"this_property": ["Our DFT code, r²SCAN single point with electric field gradients, 2 runs (11 atoms, spin-polarised): 73 s (432 k-points) and 2.4 min (960 k-points) on 16 vCPUs (AMD EPYC)."]}}